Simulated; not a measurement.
{"formula": "Tl3AsS3", "space_group": "R3m", "property": "band gap under pressure", "method": {"name": "r²SCAN+rVV10, from cells of slightly less and more volume with the shape and atoms relaxed, at 0 K", "program": "dft", "known_error": "In our tests of r²SCAN on nine mostly stiff crystals without moments, the gap's dE/d ln V was on average 1.0 eV from the measured one and its dE/dP 7 meV per GPa, though a soft crystal's error per GPa can be many times that."}, "notes": ["The slopes leave out spin–orbit coupling, which can change them.", "The remaining notes are on the crystal's structure and ground state.", "Without spin–orbit coupling, a narrow gap in r²SCAN+rVV10 of a compound of Sb, Te, Hg or Tl can be too wide as well as too narrow."], "values": {"gap_slope_with_pressure_meV_per_GPa": -175, "gap_slope_with_log_volume_eV": 4.54, "least_direct_gap_slope_with_log_volume_eV": 4.54, "hydrostatic_bulk_modulus_GPa": 25.9}, "structure": {"cell": {"a": 9.561, "c": 7.005}, "sites": [["Tl", "9b", 0.1289, 0.8711, 0], ["As", "3a", 0, 0, 0.575], ["S", "9b", 0.1227, 0.8773, 0.4344]], "relaxed_in": "r²SCAN+rVV10", "starting_structure": "a measured one from the Crystallography Open Database"}, "ground_state": {"method": "r²SCAN+rVV10", "program": "dft", "energy_above_hull_meV_per_atom": 0, "band_gap_eV": 1.15, "band_gap_with_spin_orbit_eV": 1.09, "magnetic_order": "none"}, "notes_on_the_results": {"notes": ["With 2% less and more volume (steps of 0.02 in ln V), and the shape and atoms relaxed, the pressure changes by +0.56 and −0.48 GPa, which is a bulk modulus of 25.9 GPa. Each 1% of volume changes a by 0.33% and c by 0.33%.", "The r²SCAN+rVV10 gap changes by −91 meV when squeezed and by +91 meV when stretched, so dE/d ln V is 4.54 eV and dE/dP is −175.3 meV per GPa.", "The gap stays direct, so the least direct gap has nearly the same slope."]}, "run_times": {"this_property": ["r²SCAN+rVV10 relaxation in a fixed cell, 5 runs (7 atoms, 208 k-points): from 7 s (1 step) to 16 s (5 steps) on 16 vCPUs (AMD EPYC), summing to 56 s.", "r²SCAN+rVV10 single point with band energies, 3 runs (7 atoms, 4×4×4 k-mesh): from 11 s to 13 s (both of those: bands at 32 k-points) on 4 vCPUs (AMD EPYC), summing to 36 s.", "Together these used 17 vCPU-minutes."]}}